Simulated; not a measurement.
{"material": "amorphous Si₆₁Sr₃₉ oxide", "family": "silicate glasses and oxynitrides", "design": {"base": "Si", "second": "Sr", "second_percent": 39, "third": null, "third_percent": 0, "fourth": null, "fourth_percent": 0, "nitrogen": 0}, "nominal_atomic_percent": {"O": 61.69, "Si": 23.37, "Sr": 14.94}, "method": "One cell of this glass, which learned potentials quenched from the melt and DFT then relaxed. One cell's values scatter about the glass's. Springs kept the hot anions from pairing. So fast a quench leaves more disorder than a real glass has, and the composition may really crystallise or unmix. VASP then calculated the cells in r²SCAN+rVV10 at one k-point, without spin. A learned potential proposes how the ions follow a strain or a field, and directions in which it slides are pinned. That can leave one cell's modulus a fifth too high. The moduli are Voigt's averages, an upper bound. Neighbours are counted within 1.32 times the cation's usual distance to its three nearest anions, and their means are over the cations. The mean bond length averages each kind of bond's median. The formation energy is from the elements' crystals and molecules, with no correction. The electrons' responses are plain r²SCAN's. The spectrum is of independent electrons on a finer mesh, with the empty bands raised by HSE06's shift. Tauc's line is fitted where α is 30,000 to 200,000 per cm, and no gap is given where it ends well below the cells' lowest transitions. The index is at 633 nm, from ε∞ in a finite field, with that spectrum's dispersion.", "check_against_measurements": {"summary": "Against measurements on dense films and bulk glasses of oxides and oxynitrides, this method's mean error, and its root-mean-square error in a change, were: density 1% low and 5% (45 cases); Young's modulus 18% low and 21% (29 cases); index 1% high and 3% (34 cases); dielectric constant κ 3% low and 37% (76 cases); Tauc gap 13% low and 23% (31 cases, and 1 with no value). Over amorphous materials of all sorts, they were 1% high and 2% for 50 bond lengths, and 1% high and 13% for 53 coordination numbers. No formation energy or thermal conductivity was compared.", "properties": {"density": {"bar": "met", "least_change_taken_as_resolved": "12%"}, "Young's modulus": {"bar": "missed, with an error in a change of 21% (23% among films), against a bar of 11% and 64% for predicting no change", "least_change_taken_as_resolved": "26%"}, "refractive index": {"bar": "missed, with an error in a change of 4.1% among films, against a bar of 3.5% and 19% for predicting no change", "least_change_taken_as_resolved": "7%"}, "dielectric constant κ": {"bar": "missed, with an error in a change of 37% (45% among films), against a bar of 15% and 90% for predicting no change", "least_change_taken_as_resolved": "57%"}, "Tauc gap": {"bar": "missed, with an error in a change of 23%, against a bar of 9% and 39% for predicting no change", "least_change_taken_as_resolved": "26%"}, "mean bond length": {"bar": "missed, with an error in a change of 2.7% among films, against a bar of 2% and 22% for predicting no change", "least_change_taken_as_resolved": "4%"}, "mean coordination number": {"bar": "missed, with an error in a change of 13% (15% among films), against a bar of 10% and 69% for predicting no change", "least_change_taken_as_resolved": "17%"}}}, "atoms_in_the_cell": {"O": 61, "Si": 23, "Sr": 15}, "density_g_per_cm3": 3.362, "youngs_modulus_gpa": 62.275, "mean_coordination": 5.053, "mean_bond_length_angstrom": 2.119, "formation_energy_ev_per_atom": -3.157, "bulk_modulus_gpa": 48.249, "shear_modulus_gpa": 24.234, "failures": [], "structure_from_the_learned_potential": {"cubic_cell_side_angstrom": 11.368, "positions_angstrom": {"O": [[9.793, 9.751, 2.765], [6.753, 6.612, 3.803], [0.513, 7.192, 10.102], [2.114, 1.475, 3.011], [8.191, 9.772, 0.788], [1.963, 8.548, 1.359], [0.914, 9.702, 10.516], [6.843, 10.997, 4.82], [6.497, 7.819, 8.958], [0.02, 6.441, 7.549], [9.0, 2.185, 4.211], [4.556, 0.848, 5.102], [3.083, 3.823, 5.031], [3.639, 2.522, 7.598], [9.45, 5.367, 9.97], [1.55, 10.803, 6.411], [5.853, 7.654, 1.541], [2.281, 2.645, 9.99], [7.336, 0.765, 0.39], [7.386, 3.035, 2.424], [7.22, 4.159, 4.789], [11.338, 3.163, 5.083], [6.712, 3.485, 11.13], [1.196, 5.105, 3.38], [8.517, 7.516, 2.091], [5.525, 9.997, 7.663], [5.956, 6.092, 6.221], [1.764, 4.263, 0.608], [9.214, 2.683, 6.727], [8.077, 9.513, 7.859], [0.044, 7.785, 3.401], [4.926, 4.857, 9.565], [9.917, 8.818, 9.337], [4.72, 9.554, 4.362], [6.734, 10.32, 10.014], [8.681, 0.535, 7.965], [4.874, 2.149, 9.898], [9.322, 11.021, 10.124], [10.834, 9.537, 5.215], [3.077, 6.44, 4.744], [8.987, 2.783, 9.38], [11.231, 3.4, 10.608], [11.149, 1.678, 8.273], [2.315, 11.106, 0.931], [9.455, 4.62, 3.309], [10.678, 0.686, 5.562], [3.606, 9.385, 10.744], [3.266, 6.305, 0.738], [5.41, 0.242, 2.654], [1.575, 5.033, 9.283], [7.189, 5.405, 1.414], [3.081, 0.367, 9.249], [3.607, 4.682, 2.71], [2.552, 7.213, 8.304], [10.441, 8.38, 0.527], [8.517, 6.392, 5.776], [9.135, 3.624, 0.577], [10.71, 10.361, 7.678], [4.316, 3.678, 0.548], [0.937, 10.424, 3.19], [0.036, 0.929, 1.459]], "Si": [[2.66, 5.055, 4.079], [5.292, 11.051, 4.202], [1.38, 3.913, 10.39], [7.032, 6.826, 2.194], [3.441, 1.902, 9.042], [7.943, 10.907, 10.993], [11.177, 9.328, 3.636], [11.085, 8.566, 10.391], [11.349, 10.706, 6.233], [8.314, 3.616, 3.706], [2.255, 9.58, 0.218], [7.603, 3.905, 1.023], [9.596, 1.911, 8.141], [9.248, 8.82, 1.539], [6.621, 9.363, 8.664], [5.225, 3.642, 10.519], [1.328, 0.317, 2.202], [3.279, 4.792, 1.124], [7.14, 5.766, 5.215], [9.34, 10.372, 8.531], [10.136, 2.212, 5.46], [1.141, 6.532, 8.677], [9.652, 3.881, 10.386]], "Sr": [[8.853, 6.782, 8.234], [6.55, 8.634, 5.65], [4.859, 7.183, 10.599], [2.102, 1.739, 5.756], [6.276, 0.939, 6.883], [0.659, 6.604, 1.421], [0.521, 0.79, 10.342], [4.846, 0.087, 0.121], [3.776, 7.911, 2.916], [7.992, 0.367, 2.724], [10.905, 5.96, 5.091], [3.916, 5.193, 7.122], [0.029, 3.158, 2.528], [4.428, 2.46, 3.275], [3.01, 9.657, 8.002]]}}, "structure_relaxed_by_dft": {"cubic_cell_side_angstrom": 11.319, "positions_angstrom": {"O": [[9.754, 9.712, 2.767], [6.679, 6.559, 3.778], [0.509, 7.139, 10.069], [2.104, 1.492, 2.984], [8.16, 9.74, 0.784], [1.949, 8.504, 1.356], [0.918, 9.649, 10.463], [6.82, 10.964, 4.803], [6.473, 7.792, 8.912], [11.315, 6.407, 7.52], [8.97, 2.179, 4.178], [4.53, 0.855, 5.074], [3.092, 3.798, 5.01], [3.653, 2.487, 7.557], [9.411, 5.375, 9.976], [1.571, 10.753, 6.356], [5.813, 7.659, 1.53], [2.284, 2.62, 9.952], [7.326, 0.796, 0.402], [7.325, 3.027, 2.417], [7.169, 4.126, 4.79], [11.3, 3.161, 5.057], [6.705, 3.468, 11.047], [1.19, 5.066, 3.356], [8.466, 7.486, 2.102], [5.505, 9.981, 7.623], [5.903, 6.068, 6.212], [1.766, 4.228, 0.609], [9.167, 2.686, 6.688], [8.058, 9.475, 7.808], [0.054, 7.742, 3.378], [4.875, 4.821, 9.524], [9.865, 8.782, 9.304], [4.7, 9.503, 4.364], [6.733, 10.299, 9.964], [8.651, 0.537, 7.931], [4.859, 2.108, 9.858], [9.316, 10.995, 10.088], [10.79, 9.476, 5.209], [3.028, 6.416, 4.759], [8.939, 2.791, 9.339], [11.183, 3.378, 10.565], [11.116, 1.706, 8.221], [2.309, 11.06, 0.924], [9.389, 4.625, 3.292], [10.63, 0.676, 5.534], [3.611, 9.341, 10.696], [3.246, 6.28, 0.715], [5.381, 0.227, 2.632], [1.572, 4.993, 9.224], [7.126, 5.39, 1.38], [3.035, 0.341, 9.203], [3.612, 4.696, 2.707], [2.539, 7.182, 8.26], [10.401, 8.336, 0.536], [8.462, 6.381, 5.739], [9.103, 3.598, 0.597], [10.703, 10.332, 7.669], [4.319, 3.644, 0.564], [0.947, 10.387, 3.195], [0.014, 0.908, 1.445]], "Si": [[2.646, 5.03, 4.071], [5.267, 11.002, 4.185], [1.38, 3.884, 10.344], [6.977, 6.802, 2.179], [3.427, 1.868, 9.0], [7.93, 10.89, 10.949], [11.14, 9.285, 3.628], [11.038, 8.519, 10.353], [11.317, 10.655, 6.209], [8.26, 3.605, 3.693], [2.254, 9.534, 0.212], [7.561, 3.887, 1.013], [9.555, 1.92, 8.102], [9.205, 8.782, 1.542], [6.602, 9.339, 8.618], [5.205, 3.605, 10.47], [1.323, 0.319, 2.19], [3.276, 4.77, 1.121], [7.081, 5.74, 5.199], [9.316, 10.332, 8.497], [10.098, 2.205, 5.431], [1.131, 6.495, 8.639], [9.61, 3.874, 10.357]], "Sr": [[8.813, 6.747, 8.191], [6.555, 8.611, 5.634], [4.844, 7.156, 10.548], [2.103, 1.728, 5.715], [6.213, 0.975, 6.865], [0.655, 6.556, 1.412], [0.518, 0.774, 10.284], [4.842, 0.077, 0.144], [3.747, 7.866, 2.932], [7.974, 0.358, 2.724], [10.856, 5.942, 5.061], [3.866, 5.173, 7.096], [0.008, 3.14, 2.502], [4.427, 2.463, 3.251], [3.01, 9.603, 7.939]]}}, "run_times": ["melt and quench on the learned potential PET-MAD-S 1.6, 6 runs (99 to 102 atoms): 4,950 to 6,303 s each on 4 vCPUs (AMD EPYC).", "r²SCAN+rVV10 relaxation in VASP, 6 runs (99 to 102 atoms): 236 to 818 s each on 16 vCPUs (AMD EPYC, Intel Xeon).", "r²SCAN response to a field in VASP, 4 runs (99 to 102 atoms): 715 to 2,137 s each on 16 vCPUs (AMD EPYC, Intel Xeon).", "r²SCAN response to a field in VASP (again, by damped steps, as the Born charges had missed their sum rule) (99 atoms): 1,037 s on 16 vCPUs (AMD EPYC).", "r²SCAN+rVV10 force constants in VASP, 4 runs (99 to 102 atoms): 512 to 651 s each on 16 vCPUs (AMD EPYC, Intel Xeon).", "r²SCAN+rVV10 elastic constants in VASP, 6 runs (99 to 102 atoms): 709 to 1,229 s each on 16 vCPUs (AMD EPYC, Intel Xeon).", "HSE06 levels in VASP, 4 runs (99 to 102 atoms): 155 to 269 s each on 16 vCPUs (AMD EPYC, Intel Xeon).", "r²SCAN optical spectrum in VASP, 4 runs (99 to 102 atoms): 452 to 898 s each on 16 vCPUs (AMD EPYC, Intel Xeon)."]}